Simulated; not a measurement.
{"formula": "La2NiIr3Ga4", "space_group": "P-4m2", "property": "Bader charges", "method": {"name": "r²SCAN, with Bader's analysis of the density", "program": "our DFT code", "known_error": "In our tests on over 100 crystals, our DFT code's and VASP's mean charges of an element differed by 0.01 e in the median, and by about 0.3 e at most, in perchlorates, where our DFT code's match a calculation with all the electrons."}, "notes": ["Sites are numbered by element in the order of the structure's list, and are given only where an element's atoms differ by 0.05 e or more.", "A Bader charge is not an oxidation state: in a salt it's usually smaller, and in an alloy it also counts how the atoms share the space.", "Our own script averages the atoms' charges, and gives any maximum of the density on a bond between two like atoms of a non-metal or metalloid to those atoms.", "Electrons between the atoms, as in an electride, count as an atom's unless the density has a maximum there.", "The values leave out spin–orbit coupling."], "structure": {"cell": {"a": 4.233, "c": 10.381}, "sites": [["La", "2g", 0, 0.5, 0.2457], ["Ni", "1a", 0, 0, 0], ["Ir", "1b", 0.5, 0.5, 0], ["Ir", "2g", 0, 0.5, 0.6347], ["Ga", "1c", 0.5, 0.5, 0.5], ["Ga", "1d", 0, 0, 0.5], ["Ga", "2g", 0, 0.5, 0.8791]], "relaxed_in": "r²SCAN", "starting_structure": "a calculated one from the Alexandria database"}, "values": {"mean_charges_e": {"La": 1.64, "Ni": -0.29, "Ir": -1.43, "Ga": 0.33}, "charges_of_unlike_sites_e": {"Ir1": -1.24, "Ir2": -1.53, "Ga1": 0.46, "Ga2": 0.45, "Ga3": 0.2}, "mean_basin_volumes_Å3": {"La": 20.7, "Ni": 15.1, "Ir": 24.4, "Ga": 14.1}}, "ground_state": {"method": "r²SCAN", "program": "our DFT code", "energy_above_hull_meV_per_atom": 18, "magnetic_order": "none"}, "run_times": {"this_property": ["Our DFT code, r²SCAN single point with Bader charges (10 atoms, 486 k-points): 55 s on 4 vCPUs (AMD EPYC)."]}}